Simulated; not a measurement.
{"formula": "NaCuF3", "space_group": "P2_1/c", "property": "orbital make-up of the electronic states", "method": {"name": "r²SCAN+U (U = 3 eV on Cu), with Löwdin's projections of the states", "program": "our DFT code", "known_error": "In our tests on eleven compounds of Cr to Ni, VASP's U, which acts on other orbitals than our DFT code's, gave the d states 1 to 9 points more of the valence edge, in one made the lowest empty state another band's, and moved the d states' centre up by up to 0.4 eV and the anion's p down by up to 0.6 in the five where those were compared, while another choice of orbitals often changes a share by 10 to 60% of itself."}, "notes": ["Our DFT code projects the states on free atoms' orbitals, made orthogonal by Löwdin's method, and our own script averages over energy, so counts and shares are approximate.", "A shell's centre is the mean energy of the middle 80% of its filled states, over all its element's atoms, and its marks are the means around their 10% and 90% points. Its count includes its share of the bonds, so a formally empty shell has one too.", "What a shell has below the lowest energy that is counted, as in the 2s bands of N, O and F, is left out, so its count can be short.", "Energies are from the valence-band top, and states are counted down to −12 eV. A shell may have gaps between its marks, so its centre is a mean and needn't be a level. Weight in a distant band can pull a mark far out, and the centre too.", "The U lowers the filled states of the shell that it acts on and raises the empty ones, so these figures depend on its size.", "The shares of the highest filled and the lowest empty state are means over any states that are degenerate with them. Those within 0.3 eV can differ, since a flatter band nearby can outweigh that state.", "The rest of the states lies in shells that aren't named, such as most elements' outer s, or in no orbital, as between the atoms. Most metals' empty p shells aren't projected on, so their neighbours' counts and shares take in part of that weight.", "The remaining notes are on the crystal's structure and ground state.", "In our tests on five chlorides and bromides, the gap in r²SCAN with a U was up to 1.5 eV too narrow. We have tested no fluoride, whose gap may be several eV too narrow.", "r²SCAN+U can choose the wrong magnetic order, or give one to a crystal that really has none."], "caution": "The crystal's structure or ground state is in some doubt; see the notes after the results.", "structure": {"cell": {"a": 5.32, "b": 5.524, "c": 9.332, "beta": 122.14}, "sites": [["Na", "4e", 0.2173, 0.0631, 0.7396], ["Cu", "2a", 0, 0, 0], ["Cu", "2d", 0.5, 0, 0.5], ["F", "4e", 0.1338, 0.2088, 0.4481], ["F", "4e", 0.2222, 0.6907, 0.4327], ["F", "4e", 0.387, 0.0427, 0.2742]], "relaxed_in": "r²SCAN+U (U = 3 eV on Cu)", "starting_structure": "a calculated one from the Materials Project"}, "values": {"filled_shells": {"Cu 3d": {"electrons_per_atom": 9.1, "centre_eV": -3.18, "lower_mark_eV": -5.5, "upper_mark_eV": -1.2}, "F 2p": {"electrons_per_atom": 5.8, "centre_eV": -3.24, "lower_mark_eV": -5.2, "upper_mark_eV": -1.6}}, "shares_within_0.3_eV_of_the_valence_band_top_percent": {"Cu 3d": 51, "F 2p": 48, "the rest": 1}, "shares_within_0.3_eV_of_the_conduction_band_bottom_percent": {"Cu 3d": 78, "F 2p": 18, "the rest": 4}, "shares_of_the_highest_filled_state_percent": {"F 2p": 50, "Cu 3d": 49, "the rest": 1}, "shares_of_the_lowest_empty_state_percent": {"Cu 3d": 78, "F 2p": 15, "the rest": 7}}, "ground_state": {"method": "r²SCAN+U", "program": "our DFT code", "energy_above_hull_meV_per_atom": 0, "magnetic_order": "antiferromagnetic"}, "notes_on_the_results": {"notes": ["The remaining notes are on the crystal's structure and ground state.", "The electrons with a U may settle in several states, and this is the lowest that a search found in this cell."]}, "run_times": {"this_property": ["Our DFT code, r²SCAN+U single point with density of states (20 atoms, 100 k-points, 770-point k-mesh for the density of states, spin-polarised): 1.9 min on 16 vCPUs (AMD EPYC)."]}}